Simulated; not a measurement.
{"material": "amorphous Ga₉₅Zn₅ oxide", "nominal_atomic_percent": {"Ga": 38.38, "O": 59.6, "Zn": 2.02}, "how_its_cells_were_made": "The learned potential PET-MAD-S 1.6 cooled 6 melts of about 99 atoms (starting temperature 2600 to 3200 K) at 58 to 71 K/ps, with its pressure corrected to DFT's, to 45% of their starting temperature, and then to 300 K in a few ps. VASP, in r²SCAN+rVV10 without spin, then relaxed each glass's atoms and volume at 0 K. Springs kept the hot anions from pairing. So fast a quench leaves more disorder than a real glass has, and the composition may really crystallise or unmix.", "cell": "Number 1 of 6. One cell's values scatter about the glass's.", "atoms_in_the_cell": {"Ga": 38, "O": 59, "Zn": 2}, "structure": {"method": "A learned potential's quench, last relaxed in r²SCAN+rVV10 by our DFT code.", "cubic_cell_side_angstrom": 10.528, "positions_angstrom": {"Ga": [[8.36, 4.89, 4.18], [9.7, 2.66, 2.69], [8.92, 4.46, 9.3], [1.11, 1.64, 5.03], [8.9, 0.13, 9.58], [9.98, 6.8, 1.01], [4.95, 3.88, 6.63], [7.83, 2.57, 6.57], [1.72, 8.01, 6.11], [1.14, 0.36, 8.05], [5.59, 9.46, 4.17], [9.66, 6.06, 6.71], [7.29, 10.14, 1.94], [10.24, 9.6, 1.54], [2.24, 9.62, 3.57], [0.33, 3.35, 7.59], [3.33, 2.48, 9.02], [6.53, 2.37, 9.26], [2.07, 7.82, 0.45], [9.3, 9.0, 6.9], [4.46, 6.85, 5.9], [3.98, 10.39, 1.34], [2.95, 6.81, 3.27], [1.37, 1.26, 0.79], [1.21, 4.28, 0.39], [6.58, 10.18, 7.26], [3.67, 3.76, 4.11], [8.54, 0.29, 4.42], [4.98, 6.32, 0.55], [4.29, 3.12, 1.04], [7.4, 4.4, 1.24], [6.25, 6.95, 3.28], [1.0, 4.82, 4.43], [6.89, 6.97, 8.3], [6.31, 9.17, 10.08], [3.95, 0.93, 5.97], [10.03, 7.83, 4.25], [3.61, 5.86, 8.42]], "O": [[5.87, 7.63, 4.96], [7.81, 0.77, 6.18], [8.77, 6.42, 5.12], [6.71, 8.64, 2.81], [2.9, 6.82, 7.06], [9.99, 4.37, 3.47], [9.9, 10.29, 8.06], [4.64, 2.53, 5.35], [8.96, 0.08, 2.53], [0.87, 9.13, 4.76], [5.76, 10.39, 0.85], [2.15, 8.09, 2.29], [0.54, 2.86, 1.42], [8.86, 9.13, 5.11], [4.67, 6.77, 2.31], [5.42, 9.35, 8.51], [8.04, 9.44, 0.18], [7.3, 0.74, 8.81], [3.57, 4.05, 7.92], [10.53, 7.64, 7.03], [8.81, 5.5, 0.43], [2.58, 5.05, 3.24], [2.1, 9.46, 7.43], [0.94, 6.64, 4.63], [0.28, 4.68, 6.34], [0.26, 8.31, 0.15], [6.3, 7.28, 10.1], [0.95, 1.8, 6.88], [5.37, 6.19, 7.59], [6.33, 3.12, 7.57], [4.92, 2.22, 10.03], [9.04, 3.1, 7.81], [3.18, 1.51, 1.32], [7.64, 8.58, 7.62], [8.39, 5.84, 8.1], [4.55, 5.07, 5.27], [3.26, 7.87, 4.81], [7.28, 5.53, 2.84], [4.83, 3.19, 2.79], [2.55, 0.55, 4.86], [6.73, 0.52, 3.66], [1.2, 10.52, 2.23], [1.11, 6.0, 0.92], [9.64, 7.92, 2.44], [10.2, 0.52, 0.22], [3.14, 9.36, 0.01], [3.79, 1.14, 7.78], [5.25, 10.14, 5.9], [1.75, 1.48, 9.43], [3.43, 6.64, 10.08], [0.3, 4.24, 9.24], [9.93, 1.67, 4.32], [7.92, 2.95, 2.33], [2.91, 3.79, 10.49], [4.08, 9.85, 3.1], [5.62, 4.62, 0.61], [1.94, 3.23, 4.71], [7.47, 3.53, 5.05], [7.77, 3.32, 10.18]], "Zn": [[6.4, 2.46, 3.68], [3.58, 9.76, 8.64]]}}, "density": {"method": "The volume that VASP's r²SCAN+rVV10 gave after the learned potential's quench.", "known_error": "It was 4% from the measured density (root mean square) in 45 oxide glasses and dense films.", "g_per_cm3": 5.3}, "thermal_conductivity": {"method": "Calculated by the harmonic theory of Allen and Feldman, in r²SCAN+rVV10 without spin, by our plane-wave PAW DFT code. That relaxed the cell's atoms again at its volume, to 0.003 eV/Å, and found its force constants by perturbation theory, at 500 eV and Γ. They were interpolated to 4×4×4 wavevectors, with the long-ranged forces of the Born charges. A mode's diffusivity sums its couplings to the others by the heat flux, and we gave that sum's delta function a Gaussian's standard deviation of 1.1 meV, which is four spacings of the lower half of the modes. The modes have Bose–Einstein statistics, and the structure is frozen at every temperature. Anharmonicity, the long free paths of sound waves, any electrons' heat and a film's interfaces are left out.", "known_error": "It usually reads low, and it failed its check on films. For about 55 bulk oxide glasses at room temperature, it gave a median 0.8 of the measured value, and 0.65 to 1.1 for eight in ten. About a quarter of those were measured as diffusivities, which we multiplied by our own heat capacities. For 19 oxide and nitride films the median was 0.8 too, but that range was 0.5 to 1.6, and it predicted the changes between one laboratory's films no better than assuming none. In–Zn and In–Ga–Zn oxides read 0.45 to 0.75, and no oxide of Hf or Zr could be checked. Other temperatures are nearly unchecked, and the cold values can be much lower still, as Si₃N₄'s was at 100 K.", "at_300_k_w_per_m_k": 0.921, "along_x_y_and_z_at_300_k_w_per_m_k": [0.937, 0.866, 0.962], "by_temperature_w_per_m_k": {"100 K": 0.504, "150 K": 0.676, "200 K": 0.789, "250 K": 0.867, "300 K": 0.921, "400 K": 0.989, "500 K": 1.03, "600 K": 1.05}}, "dielectric_response": {"method": "Perturbation theory in r²SCAN+rVV10 by our DFT code, on a shifted 2×2×2 mesh, with the ions' part from the harmonic modes at Γ. One soft mode can dominate that part in a cell.", "known_error": "These weren't themselves checked against measurements. In 356 oxide cells both constants were a median 2% above those of a method in VASP, whose static constant erred by about 25% against measured oxides. That one was 1.6 to 1.8 times too high for five of nine films with much La or Zr, and only 0.4 to 0.6 of the four highest measured constants, those of Nb₂O₅, SrTa₂O₆, LaLuO₃ and a bismuth borate.", "electronic_dielectric_constant": 3.6, "static_dielectric_constant": 13.6, "mean_born_charges_e": {"Ga": 2.95, "O": -1.97, "Zn": 2.16}}, "run_times": ["r²SCAN+rVV10 relaxation, perturbation theory with a field and Allen–Feldman sums in our DFT code (99 atoms): 544 s on 16 vCPUs (AMD EPYC)."]}